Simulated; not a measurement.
{"series": "Core levels after adsorption of the chlorosilanes on bare Rh(111)", "what_changes": "the number of Cl", "about": "These values are gathered from the members' own records, and the series may have further members that aren't given here. A pair of members is compared in the methods that have both. The methods disagree on it if two put it in opposite orders, each by more than any stated margin, and it's otherwise too close to tell if one is within that margin. Signs are counted likewise. A percentage is null where the mean size is within the margin. Agreement between methods doesn't show that they're right.", "quantities": [{"quantity": "Si 2p3/2 binding energy from the Fermi level, in eV", "methods_and_checks": ["Plane-wave PAW DFT in VASP 6.6.1, as the difference of total energies with and without a core hole, corrected on a surface for the hole's periodic images. Each functional takes the same structure, which r²SCAN+rVV10 in our DFT code relaxed, mostly from a learned potential's proposal. Each element's binding energies are tied to one measured line, so the functionals' agreement on their size shows little, and it's their changes between members that test them. The runs have a frozen core, and on our test molecules r²SCAN's 2p shifts of Al, Si, P and S were on average 6 to 7% larger than all-electron PySCF's, by up to 0.6 eV, and some metals' were off by as large a share or more. A small shift whose initial- and final-state parts nearly cancel can be off by a larger one. A member with unlike atoms of an element gives the sort that its note names. Unless the quantity names an element, that atom can be of another element from one member to the next, as the one that binds comes first. Outside metals each face has its own zero, its vacuum level, so a change of binding energy between faces includes that of their potentials, and spectra wouldn't show it as it stands. Members can differ in their site and coverage, and their own records have the known errors."], "members": [{"member": "SiHCl3", "note": "2p3/2 of Si in SiHCl3, bonded to H and 3 Cl; its sort is unchecked against measurements", "r²SCAN": 103.11, "RPBE": 102.84, "PBEsol": 102.75}, {"member": "SiCl4", "note": "2p3/2 of Si in SiCl4, bonded to 4 Cl; its sort is unchecked against measurements", "r²SCAN": 103.49, "RPBE": 103.18, "PBEsol": 103.12}], "agreement": {"margin": 0.1, "all methods": {"on_each_member's_sign": {"agree": 2, "disagree": 0}, "on_each_pair's_order": {"agree": 1, "disagree": 0}}, "RPBE against r²SCAN": {"on_each_member's_sign": {"agree": 2, "disagree": 0}, "on_each_pair's_order": {"agree": 1, "disagree": 0}, "mean_difference": -0.29, "mean_absolute_difference_as_percent_of_the_mean_size": 0.3, "mean_absolute_difference_in_changes_between_members_as_percent_of_their_mean_size": 10.5}, "PBEsol against r²SCAN": {"on_each_member's_sign": {"agree": 2, "disagree": 0}, "on_each_pair's_order": {"agree": 1, "disagree": 0}, "mean_difference": -0.365, "mean_absolute_difference_as_percent_of_the_mean_size": 0.4, "mean_absolute_difference_in_changes_between_members_as_percent_of_their_mean_size": 2.6}}}, {"quantity": "shift of the named atom's line from the free molecule's, in eV", "methods_and_checks": ["Plane-wave PAW DFT in VASP 6.6.1, as the difference of total energies with and without a core hole, corrected on a surface for the hole's periodic images. Each functional takes the same structure, which r²SCAN+rVV10 in our DFT code relaxed, mostly from a learned potential's proposal. Each element's binding energies are tied to one measured line, so the functionals' agreement on their size shows little, and it's their changes between members that test them. The runs have a frozen core, and on our test molecules r²SCAN's 2p shifts of Al, Si, P and S were on average 6 to 7% larger than all-electron PySCF's, by up to 0.6 eV, and some metals' were off by as large a share or more. A small shift whose initial- and final-state parts nearly cancel can be off by a larger one. A member with unlike atoms of an element gives the sort that its note names. Unless the quantity names an element, that atom can be of another element from one member to the next, as the one that binds comes first. Outside metals each face has its own zero, its vacuum level, so a change of binding energy between faces includes that of their potentials, and spectra wouldn't show it as it stands. Members can differ in their site and coverage, and their own records have the known errors."], "members": [{"member": "SiHCl3", "note": "2p3/2 of Si in SiHCl3, bonded to H and 3 Cl; counted from free SiHCl3's Si bonded to H and 3 Cl; its sort is unchecked against measurements", "r²SCAN": -1.3, "RPBE": -1.51, "PBEsol": -1.34}, {"member": "SiCl4", "note": "2p3/2 of Si in SiCl4, bonded to 4 Cl; counted from free SiCl4's Si bonded to 4 Cl; its sort is unchecked against measurements", "r²SCAN": -1.58, "RPBE": -1.76, "PBEsol": -1.58}], "agreement": {"margin": 0.1, "all methods": {"on_each_member's_sign": {"agree": 2, "disagree": 0}, "on_each_pair's_order": {"agree": 1, "disagree": 0}}, "RPBE against r²SCAN": {"on_each_member's_sign": {"agree": 2, "disagree": 0}, "on_each_pair's_order": {"agree": 1, "disagree": 0}, "mean_difference": -0.195, "mean_absolute_difference_as_percent_of_the_mean_size": 13.5, "mean_absolute_difference_in_changes_between_members_as_percent_of_their_mean_size": 10.7}, "PBEsol against r²SCAN": {"on_each_member's_sign": {"agree": 2, "disagree": 0}, "on_each_pair's_order": {"agree": 1, "disagree": 0}, "mean_difference": -0.02, "mean_absolute_difference_as_percent_of_the_mean_size": 1.4, "mean_absolute_difference_in_changes_between_members_as_percent_of_their_mean_size": 14.3}}}, {"quantity": "Cl 2p3/2 binding energy from the Fermi level, in eV", "methods_and_checks": ["Plane-wave PAW DFT in VASP 6.6.1, as the difference of total energies with and without a core hole, corrected on a surface for the hole's periodic images. Each functional takes the same structure, which r²SCAN+rVV10 in our DFT code relaxed, mostly from a learned potential's proposal. Each element's binding energies are tied to one measured line, so the functionals' agreement on their size shows little, and it's their changes between members that test them. The runs have a frozen core, and on our test molecules r²SCAN's 2p shifts of Al, Si, P and S were on average 6 to 7% larger than all-electron PySCF's, by up to 0.6 eV, and some metals' were off by as large a share or more. A small shift whose initial- and final-state parts nearly cancel can be off by a larger one. A member with unlike atoms of an element gives the sort that its note names. Unless the quantity names an element, that atom can be of another element from one member to the next, as the one that binds comes first. Outside metals each face has its own zero, its vacuum level, so a change of binding energy between faces includes that of their potentials, and spectra wouldn't show it as it stands. Members can differ in their site and coverage, and their own records have the known errors."], "members": [{"member": "SiHCl3", "note": "2p3/2 of Cl in SiHCl3, bonded to Si, and to Rh of the surface; its sort is unchecked against measurements", "r²SCAN": 200.49, "RPBE": 200.38, "PBEsol": 200.27}, {"member": "SiCl4", "note": "2p3/2 of Cl in SiCl4, bonded to Si, and to Rh of the surface; its sort is unchecked against measurements", "r²SCAN": 200.5, "RPBE": 200.36, "PBEsol": 200.27}], "agreement": {"margin": 0.1, "all methods": {"on_each_member's_sign": {"agree": 2, "disagree": 0}, "on_each_pair's_order": {"agree": 0, "disagree": 0, "too_close_to_tell": 1}}, "RPBE against r²SCAN": {"on_each_member's_sign": {"agree": 2, "disagree": 0}, "on_each_pair's_order": {"agree": 0, "disagree": 0, "too_close_to_tell": 1}, "mean_difference": -0.125, "mean_absolute_difference_as_percent_of_the_mean_size": 0.1, "mean_absolute_difference_in_changes_between_members_as_percent_of_their_mean_size": null}, "PBEsol against r²SCAN": {"on_each_member's_sign": {"agree": 2, "disagree": 0}, "on_each_pair's_order": {"agree": 0, "disagree": 0, "too_close_to_tell": 1}, "mean_difference": -0.225, "mean_absolute_difference_as_percent_of_the_mean_size": 0.1, "mean_absolute_difference_in_changes_between_members_as_percent_of_their_mean_size": null}}}, {"quantity": "shift from the substrate's own line, of a surface atom that the species has changed, in eV", "methods_and_checks": ["Plane-wave PAW DFT in VASP 6.6.1, as the difference of total energies with and without a core hole, corrected on a surface for the hole's periodic images. Each functional takes the same structure, which r²SCAN+rVV10 in our DFT code relaxed, mostly from a learned potential's proposal. Each element's binding energies are tied to one measured line, so the functionals' agreement on their size shows little, and it's their changes between members that test them. The runs have a frozen core, and on our test molecules r²SCAN's 2p shifts of Al, Si, P and S were on average 6 to 7% larger than all-electron PySCF's, by up to 0.6 eV, and some metals' were off by as large a share or more. A small shift whose initial- and final-state parts nearly cancel can be off by a larger one. A member with unlike atoms of an element gives the sort that its note names. Unless the quantity names an element, that atom can be of another element from one member to the next, as the one that binds comes first. Outside metals each face has its own zero, its vacuum level, so a change of binding energy between faces includes that of their potentials, and spectra wouldn't show it as it stands. Members can differ in their site and coverage, and their own records have the known errors."], "members": [{"member": "SiHCl3", "note": "3d5/2 of surface Rh bonded to 9 Rh, and to Cl of the species; its sort is unchecked against measurements", "r²SCAN": -0.45, "RPBE": -0.46, "PBEsol": -0.44}, {"member": "SiCl4", "note": "3d5/2 of surface Rh bonded to 9 Rh, and to Cl of the species; its sort is unchecked against measurements", "r²SCAN": -0.44, "RPBE": -0.45, "PBEsol": -0.43}], "agreement": {"margin": 0.1, "all methods": {"on_each_member's_sign": {"agree": 2, "disagree": 0}, "on_each_pair's_order": {"agree": 0, "disagree": 0, "too_close_to_tell": 1}}, "RPBE against r²SCAN": {"on_each_member's_sign": {"agree": 2, "disagree": 0}, "on_each_pair's_order": {"agree": 0, "disagree": 0, "too_close_to_tell": 1}, "mean_difference": -0.01, "mean_absolute_difference_as_percent_of_the_mean_size": 2.2, "mean_absolute_difference_in_changes_between_members_as_percent_of_their_mean_size": null}, "PBEsol against r²SCAN": {"on_each_member's_sign": {"agree": 2, "disagree": 0}, "on_each_pair's_order": {"agree": 0, "disagree": 0, "too_close_to_tell": 1}, "mean_difference": 0.01, "mean_absolute_difference_as_percent_of_the_mean_size": 2.2, "mean_absolute_difference_in_changes_between_members_as_percent_of_their_mean_size": null}}}]}